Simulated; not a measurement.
{"formula": "Tm2Si2O7", "space_group": "C2/m", "property": "dielectric response", "method": {"name": "r²SCAN perturbation theory, at 0 K", "program": "our DFT code", "known_error": "In our tests against measurements, in r²SCAN, electronic permittivities of main-group and closed-shell compounds were typically 4% too high (65 crystals), and static ones under 20 were 4% off (85, mostly measured at room temperature); in oxides with 4f in the core, three electronic ones were within 7% and four static ones under 30 were 1 to 22% off."}, "notes": ["The indices and the reflectance, at normal incidence, hold well below the gap and above the vibrations, and the polarisability is by Clausius and Mossotti's relation. A single permittivity is a mean over directions, and the single index and the reflectance follow from the mean electronic permittivity. The principal indices are listed lowest first, and the birefringence is their spread.", "Tensors have x along a and y in the plane of a and b, and a Born tensor is that of the atom at its site's listed position, with a row for each direction of the field. An element's sites are numbered in the structure's order.", "The listed frequencies are harmonic, at Γ and transverse, with each degenerate set given once. Stability away from Γ wasn't calculated.", "The remaining notes are on the crystal's structure and ground state.", "Tm is calculated as trivalent, with its 4f electrons held in the core, so their moment and levels are left out. Its PAW file is pslibrary's, regenerated with an added f projector that was set by agreement with VASP.", "Tm's empty 4f level may really lie below the conduction band, and narrow the gap.", "The gap in r²SCAN is usually too narrow, unless a real 4f level lies inside it."], "values": {"static_permittivity": 8.4, "electronic_permittivity": 3.04, "ionic_permittivity": 5.35, "refractive_index": 1.74, "principal_refractive_indices": [1.712, 1.752, 1.77], "birefringence": 0.058, "reflectance_below_the_gap": 0.074, "electronic_polarisability_Å3_per_formula_unit": 13.4, "static_permittivity_tensor": [[9.08, 0, -0.35], [0, 8.24, 0], [-0.35, 0, 7.88]], "electronic_permittivity_tensor": [[3.12, 0, 0.04], [0, 3.07, 0], [0.04, 0, 2.94]], "born_charges_e": [{"site": "Tm", "mean": 3.68, "tensor": [[3.94, 0, 0.14], [0, 3.83, 0], [0.16, 0, 3.25]]}, {"site": "Si", "mean": 3.47, "tensor": [[3.58, 0, -0.04], [0, 3.25, 0], [-0.1, 0, 3.58]]}, {"site": "O1", "mean": -1.97, "tensor": [[-3.25, 0, 0.56], [0, -1.23, 0], [0.51, 0, -1.43]]}, {"site": "O2", "mean": -2.09, "tensor": [[-1.67, 0, -0.63], [0, -2.08, 0], [-0.54, 0, -2.51]]}, {"site": "O3", "mean": -2.04, "tensor": [[-2.11, 0.11, 0.13], [0.21, -2.2, 0.71], [0.12, 0.68, -1.81]]}], "infrared_active_frequencies_cm-1": [138, 165, 208, 225, 252, 309, 382, 469, 494, 495, 569, 848, 888, 911, 1100], "permittivity_that_each_adds": [0.45, 0.3, 1.07, 0.21, 0.88, 0.61, 0.16, 0.22, 0.12, 0.52, 0.06, 0.1, 0.28, 0.3, 0.09], "other_optical_frequencies_cm-1": [92, 150, 162, 200, 279, 361, 373, 413, 433, 483, 520, 667, 923, 924, 950], "highest_polar_longitudinal_frequency_cm-1": 1166}, "structure": {"cell": {"a": 6.773, "b": 8.844, "c": 4.718, "beta": 102.02}, "sites": [["Tm", "4g", 0, 0.3073, 0], ["Si", "4i", 0.2201, 0, 0.4117], ["O", "2c", 0, 0, 0.5], ["O", "4i", 0.384, 0, 0.7162], ["O", "8j", 0.2366, 0.1513, 0.2199]], "relaxed_in": "r²SCAN", "starting_structure": "a measured one from the Crystallography Open Database"}, "ground_state": {"method": "r²SCAN", "program": "our DFT code", "energy_above_hull_meV_per_atom": 0, "magnetic_order_without_4f_moments": "none"}, "notes_on_the_results": {"notes": ["Of the 5.35 that the ions add to the mean permittivity, 1.07 comes from the vibration at 208 cm⁻¹ (kinetic energy 43% O, 32% Tm and 24% Si), 0.88 from that at 252 cm⁻¹ (62% O, 24% Tm and 14% Si) and 0.61 from that at 309 cm⁻¹ (71% O, 17% Tm and 13% Si). The lowest vibration that adds 0.1 or more is at 138 cm⁻¹ (83% O and 11% Tm), and adds 0.45. The polar vibrations' mean frequency, weighted by what each adds and taken over inverse squares, is 245 cm⁻¹.", "The lowest optical vibration's kinetic energy is 96% Tm, and the highest one's 87% O and 13% Si.", "The structure's symmetry forbids piezoelectricity."]}, "run_times": {"this_property": ["Our DFT code, r²SCAN DFPT Γ-point phonons, permittivity and Born charges with their ground state (11 atoms, 75 k-points): 98 s on 16 vCPUs (AMD EPYC)."]}}